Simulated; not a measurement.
{"formula": "Ca2(CO3)F2", "space_group": "Pbcn", "property": "Seebeck coefficient against doping and temperature", "of": {"carriers": "holes"}, "method": {"name": "Boltzmann equation at a constant relaxation time, on HSE06's bands with spin–orbit coupling, as our own script fitted them to its levels and r²SCAN's", "program": "The DFT code and BoltzTraP2 26.3.1", "known_error": "In our only tests with gaps over 1 eV in r²SCAN, on three oxides and TiCoSb, whose gaps reach 2.2 eV, it fell short of all 14 measured coefficients, typically by a third."}, "notes": ["BoltzTraP2 interpolated the bands from 45 k-points that symmetry leaves distinct, and misses further points near the edges by about 2 meV.", "Each mass is that of one parabolic band with as many holes and the same conductivity or Seebeck coefficient.", "The values without an axis are for grains of all orientations side by side.", "While one sign of carrier conducts, the coefficient depends on how the relaxation time changes with energy, and not on its length. The second set of values has scattering in proportion to the density of states, which in doped crystals missed measurements by more, nearly always falling short, and sometimes had the wrong sign.", "Doping only moves the Fermi level in the static crystal's bands, which is crude at 10²¹ per cm³. Phonon drag and polarons are left out, and whether the crystal can be so doped or so heated isn't calculated.", "The remaining notes are on the crystal's structure and ground state.", "The gap in r²SCAN is typically 20 to 30% too narrow, by our tests."], "caution": "Some of these results are doubtful; see the notes after them.", "values": {"net_doping_per_cm3": [1e+18, 1e+19, 1e+20, 1e+21], "seebeck_coefficient_microvolt_per_K": {"300 K": [854, 655, 457, 258], "600 K": [870, 672, 473, 272], "900 K": [870, 672, 473, 272]}, "seebeck_coefficient_with_scattering_by_density_of_states_microvolt_per_K": {"300 K": [855, 657, 459, 266], "600 K": [891, 692, 494, 294], "900 K": [888, 690, 491, 290]}, "seebeck_coefficient_by_axis_microvolt_per_K": {"a": {"300 K": [874, 676, 477, 278], "600 K": [880, 681, 483, 281], "900 K": [876, 678, 479, 277]}, "b": {"300 K": [826, 627, 429, 228], "600 K": [849, 650, 452, 250], "900 K": [855, 657, 458, 256]}, "c": {"300 K": [868, 670, 471, 273], "600 K": [879, 681, 482, 281], "900 K": [876, 678, 479, 277]}}, "conductivity_over_relaxation_time_1e18_per_ohm_m_s": {"300 K": [0.00055, 0.0055, 0.055, 0.52], "600 K": [0.00034, 0.0034, 0.034, 0.33], "900 K": [0.00025, 0.0025, 0.025, 0.24]}, "conductivity_over_relaxation_time_by_axis_1e18_per_ohm_m_s": {"a": {"300 K": [0.00039, 0.0039, 0.039, 0.38], "600 K": [0.00027, 0.0027, 0.027, 0.26], "900 K": [0.0002, 0.002, 0.02, 0.2]}, "b": {"300 K": [0.00062, 0.0062, 0.061, 0.57], "600 K": [0.00031, 0.0031, 0.031, 0.29], "900 K": [0.00021, 0.0021, 0.021, 0.2]}, "c": {"300 K": [0.00065, 0.0065, 0.064, 0.62], "600 K": [0.00044, 0.0044, 0.044, 0.42], "900 K": [0.00033, 0.0033, 0.033, 0.32]}}, "fermi_level_below_the_valence_band_top_eV": {"300 K": [-0.21, -0.15, -0.1, -0.03], "600 K": [-0.47, -0.35, -0.23, -0.11], "900 K": [-0.72, -0.54, -0.36, -0.18]}, "conductivity_mass_in_electron_masses": {"300 K": [51, 51, 51, 54], "600 K": [83, 83, 84, 86], "900 K": [110, 110, 110, 120]}, "seebeck_mass_in_electron_masses": {"300 K": [16, 16, 16, 16], "600 K": [9.2, 9.2, 9.2, 8.8], "900 K": [6.2, 6.2, 6.1, 5.8]}, "highest_power_factor_over_relaxation_time_1e10_W_per_m_K2_s": {"300 K": 3.5, "600 K": 2.4, "900 K": 1.8}, "doping_at_that_power_factor_per_cm3": {"300 K": 1e+21, "600 K": 1e+21, "900 K": 1e+21}, "seebeck_coefficient_at_that_power_factor_microvolt_per_K": {"300 K": 258, "600 K": 272, "900 K": 272}, "gap_of_these_bands_eV": 7.39}, "structure": {"cell": {"a": 7.618, "b": 7.537, "c": 6.494}, "sites": [["Ca", "8d", 0.1759, 0.1613, 0.0344], ["C", "4c", 0, 0.5281, 0.25], ["O", "4c", 0, 0.6998, 0.25], ["O", "8d", 0.1329, 0.4446, 0.1785], ["F", "8d", 0.1199, 0.1211, 0.3979]], "relaxed_in": "r²SCAN", "starting_structure": "a measured one from the Crystallography Open Database"}, "ground_state": {"method": "r²SCAN", "program": "dft", "energy_above_hull_meV_per_atom": 10, "magnetic_order": "none"}, "notes_on_the_results": {"notes": ["The holes are so heavy that they may hop rather than move in bands, which the calculation assumes.", "The bands are r²SCAN's, corrected by a fit to HSE06's own levels at 38 k-points. Near the edges the fit misses a point that is left out of it by about 4 meV, on average.", "The bands have a gap of 7.39 eV, against a gap of 6.01 eV in r²SCAN with spin–orbit coupling.", "Within 0.3 eV of their top, the valence bands have maxima at the zone-boundary point k = (0, 0.5, 0) (one valley, shared by 2 bands) and at the zone-boundary point k = (0.5, 0.5, 0.5) (one valley, shared by 2 bands, 0.04 eV lower). Here k is in the reciprocal axes of the conventional cell. Valleys with a barrier of under 15 meV between them count as one.", "The highest power factor is sought among the dopings of 10¹⁷ to 10²¹ per cm³ that give the coefficient the carriers' own sign, and leave the Fermi level within 0.5 eV of the gap. At 300, 600 and 900 K it is still rising at one of those limits."]}, "run_times": {"this_property": ["r²SCAN+SOC single point with band energies, 3 runs (32 atoms, 36 k-points): from 28 s (bands at 8 k-points) to 74 s (bands at 51 k-points) on 16 vCPUs (AMD EPYC), summing to 2.5 min.", "Gaussian-process model of a hybrid's correction to the bands, 3 runs: 1 to 2 s each on 4 vCPUs (AMD EPYC), summing to 4 s.", "HSE06+SOC single point with band energies, 5 runs (32 atoms, 3×3×3 k-mesh, bands at 6 k-points, light settings): 2.9 to 3.3 min each on 16 vCPUs (AMD EPYC), summing to 16 min.", "BoltzTraP2, band interpolation and Boltzmann transport (32 atoms, 15 bands, 45 irreducible k-points): 5 s on 4 vCPUs (AMD EPYC).", "BoltzTraP2, band interpolation and search for valleys (32 atoms, 15 bands, 45 irreducible k-points): 3 s on 4 vCPUs (AMD EPYC).", "Together these used 4.8 vCPU-hours."]}}